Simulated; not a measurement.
{"formula": "IrSe2", "space_group": "Pnma", "property": "the band gap in LAK, TASK, mTASK or HLE17, semilocal stand-ins for a hybrid", "method": {"name": "a meta-GGA made for gaps, starting from the crystal as relaxed in r²SCAN", "program": "VASP 6.6.1", "settings": {"functional": "HLE17"}, "run_in": "HLE17", "in_general": "Each meta-GGA is self-consistent on the ground state's structure and magnetic order, without spin–orbit coupling. Against measured gaps, our mean signed errors for s–p semiconductors and for insulators over 4.5 eV were: TASK +0.1 and −0.5 eV, mTASK +0.4 and +0.5, LAK −0.2 and −2.4, HLE17 −0.3 and −1.7, and r²SCAN −0.6 and −2.5. All were low for oxides with empty d shells, and TASK averaged −0.7 in oxides and fluorides. VASP gives the levels, and our own scripts find the band edges. Any check in GPAW calls Libxc through a wrapper of our own for LAK and HLE17, and makes some of its PAW files afresh.", "caveats": ["HLE17's authors scaled its exchange and correlation empirically, partly to match semiconductors' measured band gaps, and this crystal may have been among those used."]}, "values": {"band_gap_in_HLE17_in_eV": 0.1, "excess_of_the_least_direct_gap_over_the_band_gap_in_HLE17_in_eV": 0.54}, "structure": {"cell": {"a": 21.147, "b": 3.762, "c": 5.98}, "sites": [["Ir", "4c", 0.0764, 0.25, 0.0692], ["Ir", "4c", 0.3048, 0.25, 0.057], ["Se", "4c", 0.1223, 0.25, 0.4501], ["Se", "4c", 0.2617, 0.25, 0.6814], ["Se", "4c", 0.3614, 0.25, 0.4264], ["Se", "4c", 0.491, 0.25, 0.7236]], "relaxed_in": "r²SCAN", "starting_structure": "a measured one from the Crystallography Open Database"}, "notes_on_the_results": {"notes": ["Band gap in HLE17, by VASP, on the structure that r²SCAN gave: 0.10 eV, indirect, from a point near k = (0, 0.15, 0) to the zone-boundary point k = (0, 0.5, 0.5). The least direct gap is 0.63 eV, at a point near k = (0, 0, 0.1). Here k is in the reciprocal axes of the conventional cell.", "Band gap in r²SCAN itself, by our DFT code in the ground state: 0.24 eV, indirect, from a point near k = (0, 0.15, 0.05) to the zone-boundary point k = (0, 0.5, 0.5)."]}, "run_times": {"this_calculation": ["VASP, HLE17 ground state and band-edge search (24 atoms, 40 k-points): 28 min on 16 vCPUs (AMD EPYC)."]}}